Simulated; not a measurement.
{"formula": "C16H12N8PdPtS4", "space_group": "C2/m", "property": "orbital make-up of the electronic states", "method": {"name": "r²SCAN+rVV10, with Löwdin's projections of the states", "program": "our DFT code", "known_error": "In our tests on 61 crystals, our DFT code and VASP agreed within 0.05 eV on a centre and 1 point on a share nine times in ten, but another choice of orbitals often changes a share by 10 to 60% of itself, and typically moves a centre by 0.1 eV, or by 0.3 for an early metal's d and 0.7 for a metal's p."}, "notes": ["Our DFT code projects the states on free atoms' orbitals, made orthogonal by Löwdin's method, and our own script averages over energy, so counts and shares are approximate.", "A shell's centre is the mean energy of the middle 80% of its filled states, over all its element's atoms, and its marks are the means around their 10% and 90% points. Its count includes its share of the bonds, so a formally empty shell has one too.", "Energies are from the valence-band top, and states are counted down to −12 eV. A shell may have gaps between its marks, so its centre is a mean and needn't be a level. Weight in a distant band can pull a mark far out, and the centre too.", "The shares of the highest filled and the lowest empty state are means over any states that are degenerate with them. Those within 0.3 eV can differ, since a flatter band nearby can outweigh that state.", "The rest of the states lies in shells that aren't named, such as most elements' outer s, or in no orbital, as between the atoms. Most metals' empty p shells aren't projected on, so their neighbours' counts and shares take in part of that weight.", "These states are calculated without spin–orbit coupling, which would split Pt 5d."], "caution": "Some of these results are doubtful; see the notes after them.", "values": {"filled_shells": {"Pd 4d": {"electrons_per_atom": 8.9, "centre_eV": -3.14, "lower_mark_eV": -5.5, "upper_mark_eV": -1.1}, "Pt 5d": {"electrons_per_atom": 8.5, "centre_eV": -5.05, "lower_mark_eV": -10.0, "upper_mark_eV": -3.0}, "C 2p": {"electrons_per_atom": 2.6, "centre_eV": -6.78, "lower_mark_eV": -10.4, "upper_mark_eV": -3.8}, "N 2p": {"electrons_per_atom": 3.3, "centre_eV": -5.44, "lower_mark_eV": -8.6, "upper_mark_eV": -3.4}, "H 1s": {"electrons_per_atom": 0.6, "centre_eV": -7.41, "lower_mark_eV": -10.3, "upper_mark_eV": -4.4}, "S 3p": {"electrons_per_atom": 4.2, "centre_eV": -3.28, "lower_mark_eV": -6.7, "upper_mark_eV": -0.7}}, "shares_within_0.3_eV_of_the_valence_band_top_percent": {"S 3p": 65, "Pd 4d": 15, "C 2p": 12, "N 2p": 6, "the rest": 2}, "shares_within_0.3_eV_of_the_conduction_band_bottom_percent": {"C 2p": 34, "S 3p": 28, "N 2p": 20, "Pd 4d": 11, "H 1s": 1, "the rest": 6}, "shares_of_the_highest_filled_state_percent": {"S 3p": 65, "Pd 4d": 14, "C 2p": 13, "N 2p": 6, "the rest": 1}, "shares_of_the_lowest_empty_state_percent": {"S 3p": 40, "Pd 4d": 24, "C 2p": 16, "N 2p": 11, "the rest": 9}}, "structure": {"cell": {"a": 19.835, "b": 6.393, "c": 9.002, "beta": 92.97}, "sites": [["Pd", "2a", 0, 0, 0], ["Pt", "2b", 0, 0.5, 0], ["C", "4i", 0.1223, 0, 0.2376], ["C", "4i", 0.1539, 0, 0.1044], ["C", "4i", 0.1604, 0, 0.3741], ["C", "4i", 0.225, 0, 0.1055], ["C", "4i", 0.2952, 0, 0.7527], ["C", "4i", 0.3807, 0, 0.4137], ["C", "4i", 0.4123, 0, 0.888], ["C", "4i", 0.4519, 0, 0.1849], ["N", "4i", 0.1902, 0, 0.4889], ["N", "4i", 0.2836, 0, 0.1081], ["N", "4i", 0.3604, 0, 0.8243], ["N", "4i", 0.4225, 0, 0.2918], ["H", "4i", 0.2989, 0, 0.6329], ["H", "4i", 0.4123, 0, 0.5168], ["H", "8j", 0.1508, 0.3599, 0.5921], ["H", "8j", 0.2322, 0.3615, 0.2143], ["S", "4i", 0.0353, 0, 0.2487], ["S", "4i", 0.1108, 0, 0.9329]], "relaxed_in": "r²SCAN+rVV10", "starting_structure": "a measured one from the Crystallography Open Database"}, "ground_state": {"method": "r²SCAN+rVV10", "program": "our DFT code", "energy_above_hull_meV_per_atom": 377, "magnetic_order": "none"}, "notes_on_the_results": {"notes": ["What a shell has below the lowest energy that is counted, as in the 2s bands of N, O and F, is left out, so its count can be short. That limit may run through a band here, so the marks and centres of C 2p and H 1s may depend on it.", "The remaining notes are on the crystal's structure and ground state.", "Its volume ends 5% smaller than in the measured structure from which it began. The calculation leaves out thermal and zero-point expansion.", "In our tests on crystals of molecules, so narrow a gap in r²SCAN+rVV10 was typically 25 to 40% narrower than HSE06's."]}, "run_times": {"this_property": ["Our DFT code, r²SCAN+rVV10 single point with density of states (42 atoms, 48 k-points, 567-point k-mesh for the density of states): 1.9 min on 16 vCPUs (AMD EPYC)."]}}